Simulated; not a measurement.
{"formula": "C8H10N4Se2", "space_group": "C2/c", "property": "band gap", "method": {"name": "HSE06, without phonons or spin–orbit coupling, but for the values that name the coupling", "program": "dft", "known_error": ""}, "structure": {"cell": {"a": 12.099, "b": 7.475, "c": 11.285, "beta": 98.14}, "sites": [["C", "8f", 0.0969, 0.2048, 0.0495], ["C", "8f", 0.1264, 0.3349, 0.85], ["C", "8f", 0.1433, 0.479, 0.5022], ["C", "8f", 0.1601, 0.3915, 0.3987], ["H", "8f", 0.0102, 0.1625, 0.026], ["H", "8f", 0.152, 0.091, 0.0425], ["H", "8f", 0.1438, 0.4368, 0.5938], ["H", "8f", 0.1089, 0.2575, 0.1404], ["H", "8f", 0.1791, 0.2518, 0.3877], ["N", "8f", 0.1224, 0.3469, 0.9702], ["N", "8f", 0.1489, 0.4924, 0.8045], ["Se", "8f", 0.1003, 0.1233, 0.7606]], "relaxed_in": "r²SCAN+rVV10", "starting_structure": "a measured one from the Crystallography Open Database"}, "values": {"band_gap_eV": 2.97, "gap_type": "direct", "valence_top_at": "Γ", "conduction_bottom_at": "Γ", "least_direct_gap_eV": 2.97, "band_gap_with_spin_orbit_eV": 2.97}, "ground_state": {"method": "r²SCAN+rVV10", "program": "dft", "energy_above_hull_meV_per_atom": 223, "band_gap_eV": 2.24, "magnetic_order": "none"}, "notes_on_the_results": {"notes": ["Spin–orbit coupling doesn't change the gap in r²SCAN on this structure, and so is taken not to change HSE06's.", "The remaining notes are on the crystal's structure and ground state.", "Its volume ends 6% smaller than in the measured structure from which it began. The calculation leaves out thermal and zero-point expansion."]}, "run_times": {"this_property": ["HSE06 single point with band energies (48 atoms, 18 k-points, bands at 4 k-points): 32 s on 16 vCPUs (AMD EPYC).", "r²SCAN single point (48 atoms, 18 k-points): 14 s on 4 vCPUs (AMD EPYC).", "r²SCAN single point (48 atoms, 84 k-points): 16 s on 16 vCPUs (AMD EPYC).", "r²SCAN single point with band energies, 2 runs (48 atoms, 18 k-points): 8 s (bands at 5 k-points) and 15 s (bands at 54 k-points) on 16 vCPUs (AMD EPYC).", "r²SCAN+SOC single point with band energies (48 atoms, 18 k-points, with a search for the band edges over many further k-points): 18 s on 16 vCPUs (AMD EPYC).", "Together these used 25 vCPU-minutes.", "Of these, the runs added for a study of the band edges with spin–orbit coupling (methods run: r²SCAN, r²SCAN+SOC) used 16 vCPU-minutes.", "A calculation may also rest on runs that weren't added for it."]}}